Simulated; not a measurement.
{"formula": "BaZnSe2", "space_group": "P4_2/m", "property": "spin–orbit splittings at the band edges", "method": {"name": "r²SCAN with spin–orbit coupling", "program": "dft", "known_error": "In our tests on 11 semiconductors with no atom heavier than tellurium, r²SCAN's split-off energies were typically 5% under the measured ones (in Carrier and Wei, arXiv:cond-mat/0403409), while its gaps are usually too narrow, and its spin splittings have had only one test against measurement (Sakano et al., arXiv:1205.3005)."}, "notes": ["The bands, and so the gap, were made self-consistent with spin–orbit coupling, with no atom moved.", "The crystal has an inversion, which with time reversal keeps every level twofold, so no band's spins are split.", "The remaining notes are on the crystal's structure and ground state.", "The gap in r²SCAN+rVV10 is typically 20 to 30% too narrow, by our tests."], "caution": "The crystal's structure or ground state is in some doubt; see the notes after the results.", "values": {"r²SCAN_gap_without_the_coupling_eV": 2.36, "r²SCAN_gap_with_the_coupling_eV": 2.35, "valence_top_at": "M", "conduction_bottom_at": "Γ", "valence_spin_splitting_meV": 0, "valence_spin_splitting_coefficient_α_eV_Å": 0, "conduction_spin_splitting_meV": 0, "conduction_spin_splitting_coefficient_α_eV_Å": 0}, "structure": {"cell": {"a": 7.24, "c": 5.315}, "sites": [["Ba", "2c", 0, 0.5, 0], ["Zn", "2e", 0, 0, 0.25], ["Se", "4j", 0.2568, 0.1367, 0]], "relaxed_in": "r²SCAN+rVV10", "starting_structure": "a calculated one from the Alexandria database"}, "ground_state": {"method": "r²SCAN+rVV10", "program": "dft", "energy_above_hull_meV_per_atom": 150, "magnetic_order": "none"}, "notes_on_the_results": {"notes": ["Without the coupling, neither edge is a threefold level that lies clear of the other bands, so no split-off energy is given.", "The remaining notes are on the crystal's structure and ground state.", "Another structure of this formula, one built by analogy with a form of BaHgSe₂, in space group Pmc2_1, lies 56 meV per atom below the crystal."]}, "run_times": {"this_property": ["r²SCAN single point, 2 runs (8 atoms): 4 s (48 k-points) and 5 s (175 k-points) on 4 vCPUs (AMD EPYC).", "r²SCAN single point with band energies, 2 runs (8 atoms, 48 k-points): 5 s (bands at 6 k-points) and 7 s (bands at 48 k-points) on 4 vCPUs (AMD EPYC).", "r²SCAN+SOC single point with band energies (8 atoms, 48 k-points, with a search for the band edges over many further k-points): 13 s on 16 vCPUs (Intel Xeon).", "Together these used 4.9 vCPU-minutes."]}}